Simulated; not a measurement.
{"formula": "ZrO2", "space_group": "Pbca", "property": "electronic permittivity and Born charges", "method": {"name": "HSE06 perturbation theory, with the ions held, on the structure from r²SCAN", "program": "dft", "known_error": "In our tests of HSE06 on 19 crystals without moments, the electronic permittivity was typically 2% from the measured one, and at worst 35% too low."}, "notes": ["The indices and the reflectance, at normal incidence, hold well below the gap and above the vibrations, and the polarisability is by Clausius and Mossotti's relation. A single permittivity is a mean over directions, and the single index and the reflectance follow from the mean electronic permittivity. The principal indices are listed lowest first, and the birefringence is their spread.", "Tensors have x along a and y in the plane of a and b, and a Born tensor is that of the atom at its site's listed position, with a row for each direction of the field. An element's sites are numbered in the structure's order.", "The structure's stability wasn't tested in HSE06.", "The remaining notes are on the crystal's structure and ground state.", "A crystal with this formula and space group has been made, but this one began from another, predicted structure, and needn't have the same arrangement of atoms.", "The gap in r²SCAN is typically 20 to 30% too narrow, by our tests."], "caution": "Some of these results are doubtful; see the notes after them.", "structure": {"cell": {"a": 5.206, "b": 5.327, "c": 10.224}, "sites": [["Zr", "8c", 0.0413, 0.1583, 0.1381], ["O", "8c", 0.1721, 0.6636, 0.5322], ["O", "8c", 0.2481, 0.5877, 0.7751]], "relaxed_in": "r²SCAN", "starting_structure": "a calculated one from the Alexandria database"}, "values": {"electronic_permittivity": 4.54, "refractive_index": 2.13, "principal_refractive_indices": [2.093, 2.139, 2.162], "birefringence": 0.069, "reflectance_below_the_gap": 0.131, "electronic_polarisability_Å3_per_formula_unit": 4.58, "electronic_permittivity_tensor": [[4.58, 0, 0], [0, 4.38, 0], [0, 0, 4.67]], "born_charges_e": [{"site": "Zr", "mean": 5.26, "tensor": [[5.35, 0.4, -0.14], [0.37, 4.92, 0.01], [-0.3, 0.07, 5.5]]}, {"site": "O1", "mean": -2.66, "tensor": [[-2.62, -0.87, -1.18], [-0.92, -2.3, -0.01], [-0.95, 0.09, -3.05]]}, {"site": "O2", "mean": -2.6, "tensor": [[-2.74, 0.31, -0.12], [0.38, -2.61, -0.08], [-0.07, -0.01, -2.45]]}]}, "measured": ["Measured on ZrO2 (phase not stated): electronic permittivity 4.8 (from refractive index squared).", "Measured on ZrO2 (tetragonal, P42/nmc): electronic permittivity 4.9 (average over directions).", "Measured on ZrO2 (phase not stated): electronic permittivity 4.8 (refractive index squared).", "Measured on ZrO2 (phase not stated): refractive index 2.2 (mean index).", "Measured on ZrO2 (phase not stated): refractive index 2.19.", "Measured on ZrO2 (phase not stated): refractive index 2.05 (at 525 nm, approximate, for 500-550 nm).", "Measured on ZrO2 (baddeleyite, P21/c): size of the birefringence 0.07 (greatest minus least index).", "Measured on ZrO2 (phase not stated): size of the birefringence 0.07."], "ground_state": {"method": "r²SCAN", "program": "dft", "energy_above_hull_meV_per_atom": 9, "magnetic_order": "none"}, "notes_on_the_results": {"notes": ["Those differ slightly, which adds to the error of any difference between the runs, and can by itself fail a check.", "The field's k-mesh was a little too coarse. So HSE06's response is corrected by two thirds of the change that r²SCAN shows from that mesh to a converged one, since HSE06's electronic permittivity changed by about that share in our tests. Uncorrected, the mean electronic permittivity is 4.48.", "The remaining notes are on the crystal's structure and ground state.", "The crystal lies 9 meV per atom above another structure of this formula, a measured one (COD 2300296) in space group P2_1/c."]}, "run_times": {"this_property": ["HSE06 single point (24 atoms, 8 k-points): 10 s on 16 vCPUs (Intel Xeon).", "HSE06 DFPT permittivity and Born charges with their ground state (24 atoms, 8 k-points): 5.3 min on 16 vCPUs (AMD EPYC).", "r²SCAN DFPT permittivity and Born charges with their ground state (24 atoms, 8 k-points): 1.9 min on 4 vCPUs (AMD EPYC).", "r²SCAN DFPT permittivity and Born charges with their ground state (24 atoms, 36 k-points, further k-points of its own for the field's response): 21 s on 16 vCPUs (AMD EPYC).", "Together these used 1.7 vCPU-hours."]}}